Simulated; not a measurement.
{"formula": "Na3PaTi2Te6", "space_group": "C2/m", "property": "plasma frequency and Fermi velocity", "method": {"name": "r²SCAN+rVV10", "program": "The DFT code and BoltzTraP2 26.3.1", "known_error": "In our tests on 28 metals, its plasma frequencies missed the measured ones by 13% in the median and were mostly too high, most of all in the magnets Fe and FeSn, at 1.7 and 2.6 times the measured."}, "notes": ["BoltzTraP2 interpolated the bands from 11641 irreducible k-points. The sums over the Fermi surface are at 300 K, without spin–orbit coupling. The plasma frequency is Drude's, unscreened. All electrons are taken to have one mean free path λ, which isn't calculated. Correlations that make electrons heavier are left out.", "In reality an actinide's 5f bands are much changed by spin–orbit coupling and by correlation, which are left out, so these figures are only a rough guide wherever those bands reach the Fermi level.", "These are the figures of the magnetic order that is given, and can change much with that order.", "The remaining notes are on the crystal's structure and ground state.", "Few compounds of Pa have been made, so a missing competing phase is likelier than usual.", "A partly filled 5f shell has several states in r²SCAN, and a calculation can end in one that is up to 0.1 eV per atom above the lowest, with another gap and another ranking of the magnetic orders. In our tests, r²SCAN's volumes for metals with moments on uranium, plutonium or americium ran from 6% too small to 15% too large.", "The ground state's moments on protactinium are the spins alone, without the orbital moments that spin–orbit coupling brings. The real moments on protactinium, and their order, may be quite different, and in many such metals they vanish.", "DFT can miss strong correlation in the 5f bands of protactinium, so the real states at the Fermi level may be quite different.", "r²SCAN+rVV10 can give a metal moments that are too large, or that the real one lacks, and can choose the wrong order."], "caution": "Some of these results are doubtful; see the notes after them.", "structure": {"cell": {"a": 7.174, "b": 12.439, "c": 7.922, "beta": 107.51}, "sites": [["Na", "2a", 0, 0, 0], ["Na", "4g", 0, 0.3438, 0], ["Pa", "2d", 0, 0.5, 0.5], ["Ti", "4h", 0, 0.1795, 0.5], ["Te", "4i", 0.2186, 0, 0.7156], ["Te", "8j", 0.2458, 0.1736, 0.2695]], "relaxed_in": "r²SCAN+rVV10", "starting_structure": "a calculated one from the Alexandria database"}, "values": {"plasma_frequency_eV": 0.28, "rms_fermi_velocity_1e5_m_per_s": 1.16, "resistivity_times_mean_free_path_1e-16_ohm_m2": 816, "lowest_plasma_frequency_eV": 0.12, "highest_plasma_frequency_eV": 0.41, "resistivity_times_mean_free_path_along_best_axis_1e-16_ohm_m2": 459, "resistivity_times_mean_free_path_along_worst_axis_1e-16_ohm_m2": null, "spin_polarisation_of_current_percent": 100}, "ground_state": {"method": "r²SCAN+rVV10", "program": "dft", "energy_above_hull_meV_per_atom": 15, "magnetic_order": "ferromagnetic", "kind_of_order_is_decided_in_this_method": false}, "notes_on_the_results": {"notes": ["The plasma frequency is 0.41 eV at 3° from a, 0.25 along b and 0.12 at 3° from the normal to the ab plane, with a root mean square of 0.28.", "The resistivity times λ is 459 × 10⁻¹⁶ Ω m² at 3° from a, 785 along b and 4400 at 3° from the normal to the ab plane, with a harmonic mean of 816. A product of over 999 isn't given as a value, since it is only rough, and the k-mesh's noise can make it far too low.", "The mean plasma frequency is 0.28 eV for the majority spin and 0.00 eV for the minority spin, which add in squares. In these sums the two spins have 0.06 and 0.00 states per eV and atom. With one relaxation time, the current's spin polarisation is 100%, in favour of the majority spin.", "A plasma frequency under 0.2 eV may be mostly the k-mesh's noise.", "In this method it has few carriers, whose number rests on a slight overlap of the bands, so these figures are only rough.", "The remaining notes are on the crystal's structure and ground state.", "The magnetic order is undecided, since the lowest states are too close to rank with confidence.", "The ground state's bands, in r²SCAN+rVV10, touch or overlap only slightly, and that functional can close a real gap."]}, "run_times": {"this_property": ["r²SCAN+rVV10 single point with band energies, 32 runs (12 atoms, 384 k-points, spin-polarised): from 65 s (bands at 727 k-points) to 2.9 min (bands at 728 k-points) on 16 vCPUs, summing to 64 min.", "BoltzTraP2, band interpolation and Boltzmann transport, 4 runs (12 atoms): from 3 s (10 bands, 75 irreducible k-points) to 16 s (9 bands, 1,379 irreducible k-points) on 4 vCPUs, summing to 30 s.", "BoltzTraP2, band interpolation and Boltzmann transport, 2 runs (12 atoms, 10 bands): 36 s (3,876 irreducible k-points) and 6.4 min (11,641 irreducible k-points) on 32 vCPUs (Intel Xeon).", "Together these used 21 vCPU-hours."]}}